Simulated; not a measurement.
{"formula": "TbZrSb", "space_group": "I4/mmm", "property": "electric field gradients and quadrupole couplings", "method": {"name": "r²SCAN+rVV10", "program": "our DFT code", "known_error": "In our tests on 74 crystals, 83 quadrupole couplings of various elements lay typically 10% from the measured ones, and within 25% four times in five, though small ones can be far off."}, "notes": ["The gradients are for atoms at rest. Vzz is the tensor's principal value of largest size. A coupling is the size of eQVzz/h, for the isotope's tabulated quadrupole moment Q (Stone, IAEA, INDC(NDS)-0833, 2021).", "Spin–orbit coupling is left out, which can move the gradients at and beside Sb. In our tests it moved some heavy elements' by next to nothing, and Bi's in Bi₂Se₃ by over half.", "In our tests on five metals of lanthanides with 4f in the core, each relaxed in both codes, our DFT code's and VASP's gradients at atoms other than the lanthanide and Pt differed by up to a quarter, and small ones and their asymmetries by more.", "Any hyperfine field from the 4f moments of Tb is left out.", "The remaining notes are on the crystal's structure and ground state.", "Tb is calculated as trivalent, with its 4f electrons held in the core, so their moment and levels are left out. Its PAW file is pslibrary's, regenerated with an added f projector that was set by agreement with VASP.", "The ground state's values with spin–orbit coupling are our DFT code's without it, plus the changes that VASP finds in r²SCAN, since our DFT code can't add it with our PAW files that hold 4f electrons in the core."], "caution": "Some of these results are doubtful; see the notes after them.", "values": {"sites": {"Tb": {"Vzz_1e21_V_per_m2": null}, "Zr": {"Vzz_1e21_V_per_m2": -1.2, "asymmetry": 0.06, "isotope": "91Zr", "quadrupole_coupling_size_MHz": 5.12, "highest_NQR_line_MHz": 1.54}, "Sb": {"Vzz_1e21_V_per_m2": 2.19, "asymmetry": 0.0, "Vzz_axis": "along c (towards a neighbouring Tb)", "isotope": "121Sb", "quadrupole_coupling_size_MHz": 28.8, "highest_NQR_line_MHz": 8.63}}}, "structure": {"cell": {"a": 4.258, "c": 16.629}, "sites": [["Tb", "4e", 0, 0, 0.177], ["Zr", "4c", 0, 0.5, 0], ["Sb", "4e", 0, 0, 0.3675]], "relaxed_in": "r²SCAN+rVV10", "starting_structure": "a calculated one from the Materials Project"}, "ground_state": {"method": "r²SCAN+rVV10", "program": "our DFT code", "energy_above_hull_meV_per_atom": 0, "magnetic_order_without_4f_moments": "none"}, "notes_on_the_results": {"notes": ["In 10²¹ V/m², Vzz comes out as −5.87 (asymmetry 0.00) at Tb. That isn't given as a value, since the 4f electrons are frozen as a round shell, which leaves out their own gradient.", "By Löwdin's projections, Sb's p orbital along the axis of Vzz holds 1.27 electrons, and the two across it 1.27 each on average. These counts move charge from anions to cations, so they compare only between sites with like neighbours, and to about 0.03 electron. In our tests an imbalance of under 0.2 electron followed the gradient poorly.", "At Zr, a coarser mesh of k-points may change the gradient by up to a quarter, or by 0.04 × 10²¹ V/m² where it is small."]}, "run_times": {"this_property": ["Our DFT code, r²SCAN+rVV10 single point with electric field gradients, 2 runs (6 atoms): 9 s (1,600 k-points) and 11 s (2,700 k-points) on 16 vCPUs (AMD EPYC).", "Our DFT code, r²SCAN+rVV10 single point (6 atoms, 576 k-points): 15 s on 4 vCPUs (AMD EPYC).", "Together these used 6.3 vCPU-minutes."]}}